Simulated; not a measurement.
{"formula": "NaCaLuH6", "space_group": "P-6", "property": "relaxed structure and formation energy", "method": {"name": "r²SCAN", "program": "dft", "known_error": "On compounds other than oxides and halides in our tests, it missed measured formation enthalpies by 0.06 eV per atom and volumes by 1.6% on average. Its competing phases and elements may have used any of our builds. Put on one zero, their energies agreed within 0.13 meV per atom in nine of ten, but about one magnetic run in fifty ended in another state."}, "notes": ["A learned potential took the relaxation's first steps, and DFT finished it. No distortion of lower symmetry was looked for, except any that an order of spins or orbitals brings, so the crystal may be unstable against one.", "The hull is built from a list of measured and predicted phases of these elements, in the same method. Most of those were relaxed by a learned potential and then loosely by DFT, which in a few left the potential's cell as it was.", "The formation energy leaves out zero-point energy, which matters with so much hydrogen.", "A label such as H1 counts that element's sites, in the structure's order.", "The formation energy is relative to bcc Na, fcc Ca, hcp Lu (ferromagnetic in r²SCAN, unlike the real metal; the moments lower that metal by about 25 meV per Lu atom) and H₂ molecules.", "Our list of phases has no other structure of this formula, so none was compared.", "The gap in r²SCAN is typically 20 to 30% too narrow, by our tests."], "structure": {"cell": {"a": 5.748, "c": 3.382}, "sites": [["Na", "1a", 0, 0, 0], ["Ca", "1c", "1/3", "2/3", 0], ["Lu", "1f", "2/3", "1/3", 0.5], ["H", "3j", 0.4281, 0.1033, 0], ["H", "3k", 0.059, 0.6895, 0.5]], "relaxed_in": "r²SCAN", "before_relaxation": {"source": "a calculated one, made by putting other elements into a structure from the Materials Project or the Crystallography Open Database and relaxing it with the learned potential PET-OMat", "space_group": "P-6", "cell": {"a": 5.758, "c": 3.413}, "sites": [["Na", "1a", 0, 0, 0], ["Ca", "1c", "1/3", "2/3", 0], ["Lu", "1f", "2/3", "1/3", 0.5], ["H", "3j", 0.4295, 0.1037, 0], ["H", "3k", 0.0607, 0.6915, 0.5]]}}, "values": {"formation_energy_eV_per_atom": -0.613, "energy_above_hull_meV_per_atom": 0, "cohesive_energy_eV_per_atom": 3.0, "band_gap_eV": 3.6, "gap_is_direct": false, "least_direct_gap_eV": 4.1, "density_g_per_cm3": 4.19, "volume_Å3_per_atom": 10.76, "magnetic_order": "none", "dimensions_of_bonding": 3, "is_polar": false, "nearest_neighbours_Å": {"Lu–H": 2.16, "Na–H": 2.22, "Ca–H": 2.29}, "neighbours": {"Na": "9 H (3 at 2.22 and 6 at 2.60 Å)", "Ca": "9 H (3 at 2.29 and 6 at 2.36 Å) [CaH₉ tricapped trigonal prism]", "Lu": "9 H at 2.16 Å", "H1": "2 Lu at 2.16 Å, 1 Na at 2.22 Å and 1 Ca at 2.29 Å", "H2": "1 Lu at 2.16 Å, 2 Ca at 2.36 Å and 2 Na at 2.60 Å"}, "shortest_distances_of_other_pairs_Å": {"Na–Ca": 3.32, "Na–Na": 3.38, "Ca–Ca": 3.38, "Lu–Lu": 3.38, "Na–Lu": 3.72, "Ca–Lu": 3.72}, "lowest_mixture_of_other_formulas": [{"formula": "LuH3", "space_group": "P-3c1", "share_of_atoms": 0.444, "formation_energy_eV_per_atom": -0.685, "structure_is_from": "the Materials Project"}, {"formula": "CaH2", "space_group": "Pnma", "share_of_atoms": 0.333, "formation_energy_eV_per_atom": -0.673, "structure_is_from": "the Materials Project"}, {"formula": "NaH", "space_group": "Fm-3m", "share_of_atoms": 0.222, "formation_energy_eV_per_atom": -0.288, "structure_is_from": "the Materials Project"}], "energy_above_that_mixture_meV_per_atom": -21}, "notes_on_the_results": {"notes": ["Through its 9 H, Na shares faces with 2 Na and 3 Ca, edges with 6 Lu, and corners with 6 Ca. Through its 9 H, Ca shares faces with 3 Na and 2 Ca, edges with 6 Lu, and corners with 6 Na. Through its 9 H, Lu shares faces with 2 Lu, and edges with 6 Na and 6 Ca.", "The relaxed crystal is itself among the listed phases, one from our own calculations.", "No moments survive from a start with parallel spins.", "The band gap is indirect, from M to a point near k = (0.32, 0.32, 0.32). The least direct gap lies at M. Here k is in the reciprocal axes of the conventional cell."]}, "run_times": {"relaxation_and_ground_state": ["r²SCAN single point, 2 runs (9 atoms): 7 s (539 k-points) and 10 s (112 k-points, spin-polarised) on 4 vCPUs (Intel Xeon).", "r²SCAN relaxation (9 atoms, 112 k-points, 6 steps): 14 s on 4 vCPUs (Intel Xeon).", "r²SCAN single point with band energies, 3 runs (9 atoms, 112 k-points): from 4 s (bands at 43 k-points) to 10 s (bands at 93 k-points) on 4 vCPUs (Intel Xeon), summing to 18 s.", "Together these used 3.3 vCPU-minutes."]}}